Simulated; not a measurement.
{"material": "amorphous Al₅₃B₂₆Na₁₂Si₉ oxide", "nominal_atomic_percent": {"Al": 21.86, "B": 10.72, "Na": 4.95, "O": 58.76, "Si": 3.71}, "how_its_cells_were_made": "The learned potential PET-MAD-S 1.6 cooled 6 melts of about 100 atoms (starting temperature 3400 to 4000 K) at 92 to 110 K/ps, with its pressure corrected to DFT's, to 45% of their starting temperature, and then to 300 K in a few ps. VASP, in r²SCAN+rVV10 without spin, then relaxed each glass's atoms and volume at 0 K. Springs kept the hot anions from pairing. So fast a quench leaves more disorder than a real glass has, and the composition may really crystallise or unmix.", "cells": 6, "density": {"method": "The volume that VASP's r²SCAN+rVV10 gave after the learned potential's quench.", "known_error": "It was 4% from the measured density (root mean square) in 45 oxide glasses and dense films.", "g_per_cm3": 2.57}, "thermal_conductivity": {"method": "Calculated by the harmonic theory of Allen and Feldman, in r²SCAN+rVV10 without spin, by our plane-wave PAW DFT code. That relaxed each cell's atoms again at its volume, to 0.003 eV/Å, and found its force constants by perturbation theory, at 500 eV and Γ. They were interpolated to 4×4×4 wavevectors, with the long-ranged forces of the Born charges. A mode's diffusivity sums its couplings to the others by the heat flux, and we gave that sum's delta function a Gaussian's standard deviation of 1.5 to 1.6 meV, which is four spacings of the lower half of the modes. The modes have Bose–Einstein statistics, and the structure is frozen at every temperature. Anharmonicity, the long free paths of sound waves, any electrons' heat and a film's interfaces are left out.", "known_error": "It usually reads low, and it failed its check on films. For about 55 bulk oxide glasses at room temperature, it gave a median 0.8 of the measured value, and 0.65 to 1.1 for eight in ten. About a quarter of those were measured as diffusivities, which we multiplied by our own heat capacities. For 19 oxide and nitride films the median was 0.8 too, but that range was 0.5 to 1.6, and it predicted the changes between one laboratory's films no better than assuming none. In–Zn and In–Ga–Zn oxides read 0.45 to 0.75, and no oxide of Hf or Zr could be checked. Other temperatures are nearly unchecked, and the cold values can be much lower still, as Si₃N₄'s was at 100 K.", "numerical_tests": "In tests on three to fourteen oxide cells each, other k-points, a higher cutoff or HSE06 moved the value at 300 K by under 2%. Twice the atoms moved Al₂O₃'s by 2%, and SiO₂'s by −1 ± 8%. VASP's force constants, with our own sum, agreed within 3% in two cells.", "cautions": ["Some of these results are doubtful; see the notes after them."], "at_300_k_w_per_m_k": 0.92, "its_standard_error_over_the_cells": 0.03, "by_cell_at_300_k_w_per_m_k": {"1": 0.982, "2": 0.884, "3": 0.863, "4": 0.977, "5": 0.818, "6": 0.993}, "thermal_diffusivity_at_300_k_mm2_per_s": 0.434, "by_temperature_w_per_m_k": {"100 K": 0.43, "150 K": 0.617, "200 K": 0.751, "250 K": 0.848, "300 K": 0.92, "400 K": 1.01, "500 K": 1.07, "600 K": 1.1}, "notes_on_the_results": {"cautions": ["In cell 5, some interpolated modes away from Γ are imaginary, and are left out."]}}, "minimum_thermal_conductivity": {"method": "Cahill and Pohl's formula, for comparison, with the speeds of sound from Voigt's averages of VASP's r²SCAN+rVV10 elastic constants. For those a learned potential proposed how the ions follow a strain.", "known_error": "For about 75 oxides and nitrides, the value at 300 K was a median 1.0 times the measured one, and 0.7 to 1.6 for eight in ten. Such cells' Young's moduli average about a fifth under the measured ones, so the speeds are probably a tenth low.", "longitudinal_and_transverse_speeds_km_per_s": [6.21, 3.45], "at_300_k_w_per_m_k": 1.2, "at_high_temperature_w_per_m_k": 1.4}, "thermodynamics": {"method": "Our harmonic sums over the same r²SCAN+rVV10 modes of our DFT code, at constant volume.", "known_error": "They weren't checked against measurements. They leave out anharmonicity, expansion, the glass transition and the configurational entropy.", "heat_capacity_j_per_g_k": {"100 K": 0.297, "150 K": 0.465, "200 K": 0.608, "250 K": 0.727, "300 K": 0.825, "400 K": 0.97, "500 K": 1.07, "600 K": 1.13}, "vibrational_entropy_at_300_k_j_per_k_and_mole_of_atoms": 14.6, "zero_point_energy_mev_per_atom": 99.9}, "vibrations": {"method": "Our sums over the same harmonic r²SCAN+rVV10 modes and Allen–Feldman diffusivities of our DFT code, with the cells pooled. A participation ratio is 1 where all atoms share a mode's energy equally.", "known_error": "They weren't checked against measurements. In four cells of various glasses, VASP's wavenumbers agreed within about 5 cm⁻¹ (root mean square). So small a cell describes the lowest band poorly, and overstates a localised mode's participation ratio.", "columns": ["per cent of the modes", "their mean diffusivity in mm²/s", "per cent of the conductivity at 300 K", "their mean participation ratio at Γ", "per cent of the infrared intensity at Γ, by the Born charges of every cell"], "by_wavenumber_per_cm": {"0 to 100": [5.3, 0.752, 14.6, 0.28, 0.4], "100 to 200": [13.7, 0.54, 26.4, 0.36, 1.7], "200 to 300": [13.3, 0.506, 22.3, 0.43, 2.7], "300 to 400": [11.8, 0.442, 15.6, 0.43, 4.9], "400 to 500": [8.9, 0.343, 7.9, 0.39, 6.3], "500 to 600": [8.0, 0.286, 5.0, 0.34, 6.5], "600 to 700": [9.7, 0.242, 4.2, 0.31, 11.7], "700 to 800": [8.1, 0.196, 2.3, 0.24, 11.5], "800 to 900": [5.2, 0.164, 1.0, 0.17, 8.9], "900 to 1000": [4.3, 0.1, 0.4, 0.09, 7.1], "1000 to 1100": [3.4, 0.07, 0.2, 0.07, 5.4], "1100 to 1200": [1.7, 0.063, 0.0, 0.05, 4.9], "1200 to 1300": [1.9, 0.115, 0.1, 0.06, 7.9], "1300 to 1400": [2.1, 0.126, 0.1, 0.05, 9.2], "1400 to 1500": [1.7, 0.152, 0.0, 0.05, 7.9], "1500 to 1600": [0.8, 0.151, 0.0, 0.04, 2.8], "1600 to 1700": [0.1, 0.038, 0.0, 0.02, 0.2]}}, "dielectric_response": {"method": "Perturbation theory in r²SCAN+rVV10 by our DFT code, on a shifted 2×2×2 mesh, with the ions' part from the harmonic modes at Γ. One soft mode can dominate that part in a cell, so these are medians over every cell.", "known_error": "These weren't themselves checked against measurements. In 356 oxide cells both constants were a median 2% above those of a method in VASP, whose static constant erred by about 25% against measured oxides. That one was 1.6 to 1.8 times too high for five of nine films with much La or Zr, and only 0.4 to 0.6 of the four highest measured constants, those of Nb₂O₅, SrTa₂O₆, LaLuO₃ and a bismuth borate.", "electronic_dielectric_constant": 2.46, "static_dielectric_constant": 6.39, "mean_born_charges_e": {"Al": 2.67, "B": 2.12, "Na": 1.11, "O": -1.67, "Si": 3.06}}, "run_times": ["r²SCAN+rVV10 relaxation, perturbation theory with a field and Allen–Feldman sums in our DFT code, 6 runs (97 to 102 atoms): 312 to 484 s each on 16 vCPUs (AMD EPYC)."]}